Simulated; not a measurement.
{"reaction": "InCl(NMe2)2 → InCl(NMe2) + NMe2", "what": "Loss of NMe2 from chlorobis(dimethylamido)indium as a radical, in the gas", "ligands": {"NMe2": "dimethylamido"}, "about": "Each species is calculated as one uncharged molecule in vacuum, in its lowest form found, whatever its form in a real solid, liquid or vapour. Molecules are chosen to fill series, and some have never been made.", "series": ["Loss of NMe2 from MCl(NMe2)2 as a radical, in the gas", "Loss of X from InClX2 as a radical, in the gas", "Loss of NMe2 from In(NMe2)2Z as a radical, in the gas", "Loss of NMe2 from In(NMe2)ₙCl₃₋ₙ as a radical, in the gas"], "method": {"program": "The DFT code, in Gaussian basis sets, with all electrons and scalar relativity (X2C).", "structures": "Shapes, conformers and spins were searched with the learned potential OrbMol-v2. The lowest few of each spin were then relaxed in PBE0-D3(BJ), which also gave the harmonic vibrations. That used x2c-TZVPPall on C and H, and the energies' basis on other atoms.", "energies": "Single points on those structures, each with a search for lower electronic states, in x2c-TZVPPall (quadruple zeta from K on) with added diffuse functions, and with no counterpoise correction. Open shells are unrestricted, and so is a singlet where that lowers it. Each species has the spin that is lowest in ωB97M-V, which is the main method. ωB97M(2) is a double hybrid.", "CCSD(T)": "On restricted Hartree–Fock orbitals, in x2c-TZVPPall, plus MP2's change on going to x2c-QZVPPall with added diffuse functions. Hf to Hg instead have cc-pwCVTZ-PP and cc-pwCVQZ-PP, with core potentials. The valence is correlated, with any shells just under it, and the rest is frozen. It isn't extrapolated to a complete basis.", "thermal_terms": "An ideal gas at 1 bar, of rigid rotors with PBE0-D3(BJ)'s unscaled harmonic vibrations. The entropy of modes under about 100 cm⁻¹ is damped by Grimme's formula. Only one conformer counts, so entropies and free energies of floppy molecules are rough. All the methods share these terms, and the spin–orbit shift.", "charges_and_bond_orders": "Intrinsic charges and spin populations come from the DFT code's own form of intrinsic atomic orbitals, and bond orders are Wiberg–Mayer indices in similar orbitals.", "spin_orbit_coupling": "Its shift is that of self-consistent two-component PBE0, in a triple-zeta basis with spin–orbit core potentials on heavy atoms. A light degenerate radical has its first-order lowering instead, and a free F, Cl or Br atom has its hydride's shift plus that lowering (an atom's from the DFT code's built-in PBE atom)."}, "check_against_measurements": "This reaction counts as unchecked, as the check had too few cases like it. On 36 measured main-group bond enthalpies (nearly all to H, halogens or alkyls, and none of them to Ga or In), ωB97M-V is off by a mean of 10 kJ/mol (3.1%), and passes the marks that were set beforehand.", "check_of_the_search": "Of 139 random reactions that were searched again, with 2.5 times the effort and other random starts, 0 of 263 species and 2 of 32 saddles came out over 4 kJ/mol lower. The largest fall in a barrier was 41 kJ/mol (13%). The reaction enthalpies moved by a mean of 0.1 kJ/mol (0.04%). That leaves out 1 whose repeat hadn't ended.", "doubts": ["Some of these results are doubtful; see the notes after them."], "products_less_reactants": {"enthalpy_at_298_K_kJ_per_mol": {"ωB97M-V": 220.4, "PBE0-D3(BJ)": 200.2, "r²SCAN-D4": 183.3, "ωB97M(2)": 233.6, "CCSD(T)": 223.2}, "agreement": "The 5 values agree on its sign. They span 50 kJ/mol, or 23% of ωB97M-V's.", "its_parts_kJ_per_mol": {"ωB97M-V electronic energy": 235.1, "spin–orbit shift": 0.5, "PBE0-D3(BJ) zero-point energy": -18.2, "heating to 298 K": 3.0}, "PBE0-D3(BJ)_entropy_at_298_K_J_per_mol_K": 211, "ωB97M-V_Gibbs_energy_at_1_bar_kJ_per_mol": {"298 K": 157, "500 K": 113, "700 K": 70}, "D3(BJ)_dispersion's_part_of_PBE0's_value_kJ_per_mol": 11.0}, "the_broken_bond_in_PBE0-D3(BJ)": {"ligand": "NMe2", "distances_Å": {"In–N": 1.996}, "bond_order": 0.91, "relaxed_force_constant_N_per_m": 315, "ligand's_intrinsic_charge_e": -0.31, "ligand's_Bader_charge_e": -0.49, "electronic_energy_to_part_the_unrelaxed_fragments_kJ_per_mol": 229, "their_relaxation_afterwards_kJ_per_mol": {"the rest": -16, "the ligand": -2}}, "ceilings_on_the_rate": {"method": "A rough ceiling, as no path was searched: the equilibrium constant, times the rate at which the two products would rejoin if every collision of hard spheres 5 Å across did so, and at most kT/h. A barrier to rejoining, a change of spin or the need to line up makes the real rate lower, perhaps by powers of ten. It's the forward rate alone, in the high-pressure limit, so a small molecule at a reactor's pressure can be far slower, and a surface far faster. The rates aren't checked against measurements, and an error of 10 kJ/mol changes one 8-fold at 300 °C. The methods share their entropies, whose error can be tenfold too, and isn't in the spread.", "200 °C": {"log10_of_the_rate_per_s": {"ωB97M-V": -3.4, "PBE0-D3(BJ)": -1.1, "r²SCAN-D4": 0.7, "ωB97M(2)": -4.8, "CCSD(T)": -3.7}, "spread_across_methods_in_powers_of_ten": 5.6, "in_ωB97M-V": {"set_by": "the products' parting", "ΔH_kJ_per_mol": 220, "log10_of_the_prefactor_of_exp(−ΔH/RT)_per_s": 20.9}}, "300 °C": {"log10_of_the_rate_per_s": {"ωB97M-V": 0.9, "PBE0-D3(BJ)": 2.7, "r²SCAN-D4": 4.2, "ωB97M(2)": -0.3, "CCSD(T)": 0.6}, "spread_across_methods_in_powers_of_ten": 4.6, "in_ωB97M-V": {"set_by": "the products' parting", "ΔH_kJ_per_mol": 219, "log10_of_the_prefactor_of_exp(−ΔH/RT)_per_s": 20.8}}, "400 °C": {"log10_of_the_rate_per_s": {"ωB97M-V": 3.9, "PBE0-D3(BJ)": 5.4, "r²SCAN-D4": 6.7, "ωB97M(2)": 2.8, "CCSD(T)": 3.6}, "spread_across_methods_in_powers_of_ten": 3.9, "in_ωB97M-V": {"set_by": "the products' parting", "ΔH_kJ_per_mol": 218, "log10_of_the_prefactor_of_exp(−ΔH/RT)_per_s": 20.8}}}, "species": [{"species": "InCl(NMe2)2", "name": "chlorobis(dimethylamido)indium", "formula": "C4H12ClInN2", "spin": "singlet", "starts_relaxed": {"by the learned potential": 32, "by DFT, until clearly higher": 1}, "in_PBE0-D3(BJ)": {"bonds_to_the_centre": [{"ligand": "Cl", "count": 1, "distances_Å": {"In–Cl": 2.338}, "bond_order": 0.86, "relaxed_force_constant_N_per_m": 194, "ligand's_intrinsic_charge_e": -0.41}, {"ligand": "NMe2", "count": 2, "distances_Å": {"In–N": 1.996}, "bond_order": 0.91, "relaxed_force_constant_N_per_m": 315, "ligand's_intrinsic_charge_e": -0.31}], "angles_degrees": {"Cl–In–N": [114], "N–In–N": [131]}, "centre's_charge_e": {"intrinsic": 1.04, "Bader": 1.61}, "dipole_moment_D": 2.93, "highest_filled_level_eV": -6.0, "orbital_gap_eV": 4.76, "zero_point_energy_kJ_per_mol": 429.1, "entropy_at_298_K_J_per_mol_K": 476, "strongest_harmonic_infrared_bands_[cm⁻¹,km/mol]": [[351, 52], [1006, 208], [1244, 142], [2969, 512], [2999, 196]], "atoms_Å": "In 0.000 0.000 0.000; Cl -1.460 0.650 -1.707; C -0.220 -1.191 2.802; N -0.902 -0.738 1.620; C -2.336 -0.832 1.719; H 0.863 -1.110 2.698; H -0.450 -2.244 3.021; H -0.510 -0.607 3.688; H -2.723 -0.231 2.555; H -2.817 -0.478 0.806; H -2.659 -1.869 1.887; C 2.370 0.804 -1.685; N 1.933 0.248 -0.430; C 3.017 -0.073 0.459; H 3.022 0.104 -2.228; H 1.521 1.034 -2.330; H 2.940 1.733 -1.538; H 3.700 -0.810 0.012; H 2.656 -0.492 1.399; H 3.618 0.816 0.705"}}, {"species": "InCl(NMe2)", "name": "chloro(dimethylamido)indium", "formula": "C2H6ClInN", "spin": "doublet", "⟨S²⟩_in_ωB97M-V": 0.755, "starts_relaxed": {"by the learned potential": 24, "by DFT, until clearly higher": 2}, "in_PBE0-D3(BJ)": {"bonds_to_the_centre": [{"ligand": "Cl", "count": 1, "distances_Å": {"In–Cl": 2.467}, "bond_order": 0.82, "relaxed_force_constant_N_per_m": 119, "ligand's_intrinsic_charge_e": -0.5}, {"ligand": "NMe2", "count": 1, "distances_Å": {"In–N": 2.612}, "bond_order": 0.31, "relaxed_force_constant_N_per_m": 22, "ligand's_intrinsic_charge_e": 0.16}], "angles_degrees": {"Cl–In–N": [86]}, "centre's_charge_e": {"intrinsic": 0.34, "Bader": 0.66}, "centre's_intrinsic_spin_population": -0.01, "dipole_moment_D": 5.78, "highest_filled_level_eV": -6.28, "orbital_gap_eV": 2.99, "zero_point_energy_kJ_per_mol": 208.2, "entropy_at_298_K_J_per_mol_K": 408, "strongest_harmonic_infrared_bands_[cm⁻¹,km/mol]": [[278, 73], [953, 27], [1405, 20], [2989, 28], [3042, 17]], "atoms_Å": "In 0.000 0.000 0.000; Cl -1.683 -1.292 -1.259; C 2.135 1.461 -2.446; N 0.997 0.610 -2.336; C 0.492 0.144 -3.586; H 2.952 0.955 -2.978; H 1.891 2.358 -3.031; H 2.487 1.767 -1.460; H -0.396 -0.465 -3.427; H 0.255 0.990 -4.246; H 1.257 -0.450 -4.104"}}, {"species": "NMe2", "name": "dimethylaminyl radical", "formula": "C2H6N", "smiles": "C[N]C", "spin": "doublet", "⟨S²⟩_in_ωB97M-V": 0.754}], "notes_on_the_results": {"doubts": ["In PBE0-D3(BJ), InCl(NMe2)2 keeps 1 stray imaginary mode, of up to 52i cm⁻¹, which pushing the atoms that way didn't remove."]}, "run_times": ["search over shapes, conformers and spins, with the learned potential OrbMol-v2, 3 runs (9 to 20 atoms): 11 to 122 s each on 4 vCPUs (AMD EPYC).", "PBE0-D3(BJ) relaxations and vibrations, in the DFT code (20 atoms): 351 s on 8 vCPUs (AMD EPYC).", "single points in four functionals, with PBE0's charges and bond orders, in the DFT code (20 atoms): 165 s on 8 vCPUs (AMD EPYC).", "PBE0-D3(BJ) relaxations and vibrations, in the DFT code, 2 runs (9 to 11 atoms): 16 to 348 s each on 4 vCPUs (AMD EPYC).", "single points in four functionals, with PBE0's charges and bond orders, in the DFT code, 2 runs (9 to 11 atoms): 31 to 164 s each on 4 vCPUs (AMD EPYC).", "PBE0 single points without and with spin–orbit coupling, in the DFT code (20 atoms): 20 s on 8 vCPUs (AMD EPYC).", "CCSD(T) in a triple-zeta basis, and MP2 in a quadruple-zeta one, in the DFT code (20 atoms): 345 s on 32 vCPUs (AMD EPYC).", "PBE0 single points without and with spin–orbit coupling, in the DFT code, 2 runs (9 to 11 atoms): 23 to 134 s each on 4 vCPUs (AMD EPYC).", "CCSD(T) in a triple-zeta basis, and MP2 in a quadruple-zeta one, in the DFT code (11 atoms): 343 s on 16 vCPUs (AMD EPYC).", "CCSD(T) in a triple-zeta basis, and MP2 in a quadruple-zeta one, in the DFT code (9 atoms): 28 s on 8 vCPUs (AMD EPYC).", "PBE0-D3(BJ) single points of the two unrelaxed fragments, in the DFT code (11 atoms): 13 s on 8 vCPUs (AMD EPYC)."]}